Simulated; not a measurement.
{"formula": "BaLaIn2Sn2", "space_group": "P-3m1", "property": "plasma frequency and Fermi velocity", "method": {"name": "r²SCAN", "program": "The DFT code and BoltzTraP2 26.3.1", "known_error": "In our tests on 28 metals, its plasma frequencies missed the measured ones by 13% in the median and were mostly too high, most of all in the magnets Fe and FeSn, at 1.7 and 2.6 times the measured."}, "notes": ["BoltzTraP2 interpolated the bands from 119 irreducible k-points. The sums over the Fermi surface are at 300 K, without spin–orbit coupling. The plasma frequency is Drude's, unscreened. All electrons are taken to have one mean free path λ, which isn't calculated. Correlations that make electrons heavier are left out."], "structure": {"cell": {"a": 4.731, "c": 10.246}, "sites": [["Ba", "1a", 0, 0, 0], ["La", "1b", 0, 0, 0.5], ["In", "2d", "1/3", "2/3", 0.22], ["Sn", "2d", "1/3", "2/3", 0.6841]], "relaxed_in": "r²SCAN", "starting_structure": "a calculated one from the Alexandria database"}, "values": {"plasma_frequency_eV": 3.23, "rms_fermi_velocity_1e5_m_per_s": 5.97, "resistivity_times_mean_free_path_1e-16_ohm_m2": 29.1, "lowest_plasma_frequency_eV": 3.09, "highest_plasma_frequency_eV": 3.49, "resistivity_times_mean_free_path_along_best_axis_1e-16_ohm_m2": 26.0, "resistivity_times_mean_free_path_along_worst_axis_1e-16_ohm_m2": 31.0}, "ground_state": {"method": "r²SCAN", "program": "dft", "energy_above_hull_meV_per_atom": 33, "magnetic_order": "none"}, "notes_on_the_results": {"notes": ["The plasma frequency is 3.09 eV in the ab plane and 3.49 along c, with a root mean square of 3.23. On their own k-mesh, these sums have 0.37 states per eV and atom at the Fermi level.", "The resistivity times λ is 31.0 × 10⁻¹⁶ Ω m² in the ab plane and 26.0 along c, with a harmonic mean of 29.1."]}, "run_times": {"this_property": ["r²SCAN single point with band energies, 2 runs (6 atoms, 243 k-points): 13 s (bands at 54 k-points) and 17 s (bands at 119 k-points) on 4 vCPUs (AMD EPYC).", "r²SCAN single point with band energies (6 atoms, 243 k-points, bands at 320 k-points): 13 s on 16 vCPUs (AMD EPYC).", "BoltzTraP2, band interpolation and Boltzmann transport, 2 runs (6 atoms, 4 bands): 3 s (54 irreducible k-points) and 3 s (119 irreducible k-points) on 4 vCPUs (AMD EPYC).", "Together these used 5.9 vCPU-minutes."]}}